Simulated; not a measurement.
{"material": "amorphous SiO₂/largely crystalline HfO₂ with an oxide layer of 50% Sr and 50% Ti", "family": "dipole layers between amorphous silica and largely crystalline hafnia", "design": {"dopant": "Sr", "codopant": "Ti", "share": 50}, "added_cations_1e14_per_cm2": {"Sr": 3.63, "Ti": 3.63}, "method": "Learned potentials made this structure. NEP89 quenched the two films, and PET-MAD relaxed them, and then, with every mass set to 25 u, melted the middle of the stack at 5000 K, held it at 3200 K for 4.5 ps, cooled it to 1400 K in 9 ps and then to 100 K, and relaxed it. r²SCAN at 500 eV (PAW, Γ point, dipole correction) then relaxed it for up to 12 steps, towards 0.12 eV/Å. Atoms tagged 0 stayed where the potentials put them, and those tagged 2 moved as one body. The undoped stacks' and crystalline oxides' values were calculated beforehand in the DFT code, with the same PAW files. A threshold shift is the vacuum step of a blank, which is the same stack with a layer of HfO₂, less this stack's.", "check_against_measurements": "This method missed its check: for six elements, differences between mean shifts were 0.32 V off, where 0.25 was allowed and predicting no change gives 0.44. That supports a large change's direction, and not its size. The other quantities are unchecked. Measured with Sr alone, in other stacks: the most negative of five caps of unknown dose (Kirsch et al., Applied Physics Letters, 2008), whose shifts were 0.25 to 0.6 V in size (Sivasubramani et al., VLSI Symposium 2007). Measured with Ti alone, in other stacks: about +0.25 V for 1 nm of its oxide (Maeng et al., Applied Physics Letters 96, 082905, 2010).", "limits": "There is no silicon channel, gate metal or fixed charge, and the layer was put at the interface by hand. The potentials have no explicit long-range electrostatics. PET-MAD's energies favour large dipoles more than r²SCAN's do, so it probably exaggerates differences between layers. The slab's free faces can set its gap. The melt's height is fixed by an assumed volume for each oxide, which the added thickness mostly repeats.", "note": "This is one small glass. Its step scatters from glass to glass by 0.6 to 1.2 V, depending on the layer, so only the mean of many is a prediction. A state's shares are as the DFT code divides it among the atoms, and another division would give other shares.", "zero_of_the_shifts": "The blank only adds HfO₂ to HfO₂, which should shift nothing, yet its vacuum step lies 0.26 ± 0.05 V from that of the stack with no layer, for an unknown cause. So the zero of these shifts is unsure by about that much, and those from the blank were mostly more negative than the measured ones.", "threshold_shift_of_all_cells_V": {"mean": -0.597, "standard_error": 0.075, "cells": 128, "mean_from_the_stack_with_no_layer": -0.332}, "r2SCAN": {"vacuum_step_hafnia_less_silica_eV": -1.565, "slab_gap_eV": 2.896, "highest_filled_state_shares": {"O": 0.94, "Si": 0.04, "Hf": 0.0, "Sr": 0.01, "Ti": 0.0}, "lowest_empty_state_shares": {"O": 0.21, "Si": 0.01, "Hf": 0.03, "Sr": 0.0, "Ti": 0.75}, "threshold_shift_V": -0.053, "largest_force_left_eV_per_angstrom": 0.064, "dopants": {"Sr": {"effective_coordination_number": 4.87, "oxygen_bond_angstrom": 2.582, "share_of_its_oxygens_on_Si": 0.56, "share_of_its_oxygens_on_Hf": 0.33}, "Ti": {"effective_coordination_number": 3.96, "oxygen_bond_angstrom": 1.847, "share_of_its_oxygens_on_Si": 0.38, "share_of_its_oxygens_on_Hf": 0.5}}, "Si_O_Si_bridges": 42, "oxygens_on_one_Si": 12, "O_O_bonds": 0}, "structure_from_the_learned_potentials": {"cell_angstrom": [10.5, 10.5, 29.0], "elements": "O O O O O O Si Si O Si Si O Si Si O O O Si O O O O O Si O Si O O O O O O Si O O Si Si Si O Si O O O O Si O O O Si O O Si Si Si O Si O O O Si O Si O O O Si O O O Si O O O Hf O Hf O O Hf O O O O O Hf Hf O O O O O O Hf O Hf O O O O Hf O O O O O O Hf Hf Hf Hf O O Hf O O O Hf Hf O O O Hf O O O Hf Hf Hf O Hf O O O Hf Hf O O Hf O O O O O Hf Sr O Ti O O Ti Ti O O O O O Ti O O Sr Sr O O Sr", "tags": "01001011010111000000111110000110010111011001010100001110001000111111111121122112221212221211211211112221111212112222212221212222212112111211211111111111111111111111", "positions_angstrom": [[6.141, 8.973, 7.332], [1.499, 6.407, 11.994], [9.391, 1.949, 9.092], [10.166, 5.298, 6.286], [3.25, 6.25, 9.957], [6.963, 2.756, 8.444], [8.337, 3.185, 9.208], [10.45, 9.976, 14.944], [1.742, 6.793, 5.514], [3.888, 9.608, 10.678], [8.683, 5.002, 6.892], [9.984, 4.588, 12.002], [8.594, 8.032, 13.388], [1.048, 7.532, 16.406], [5.403, 3.307, 6.486], [3.148, 7.397, 7.69], [1.824, 9.548, 8.015], [3.17, 6.574, 6.286], [3.683, 3.306, 8.464], [4.172, 9.455, 9.081], [5.229, 10.106, 11.476], [7.668, 4.314, 13.337], [7.327, 7.743, 14.425], [3.918, 3.254, 10.121], [3.127, 8.356, 11.358], [0.199, 6.823, 6.036], [8.494, 9.266, 6.608], [4.538, 7.1, 5.557], [6.724, 8.22, 5.036], [2.624, 3.254, 11.062], [1.43, 10.139, 14.26], [7.877, 6.436, 6.67], [0.592, 8.653, 8.602], [1.169, 4.931, 13.982], [10.077, 9.801, 9.085], [9.033, 0.405, 9.66], [2.203, 7.166, 10.767], [5.7, 7.592, 14.073], [7.638, 0.006, 8.846], [6.812, 7.068, 11.435], [2.313, 7.702, 15.388], [3.407, 5.007, 6.537], [8.854, 4.558, 8.465], [9.439, 9.298, 13.866], [5.357, 8.448, 5.975], [7.764, 5.822, 11.158], [4.016, 9.436, 6.317], [0.111, 8.928, 16.253], [8.147, 7.855, 5.826], [7.968, 3.675, 6.206], [6.979, 1.038, 6.499], [7.304, 10.127, 7.319], [4.517, 1.084, 11.792], [4.834, 5.906, 9.796], [4.748, 8.913, 14.151], [4.506, 4.257, 7.453], [0.11, 7.644, 7.438], [5.345, 5.358, 8.366], [5.682, 6.895, 12.603], [3.329, 9.028, 7.765], [9.567, 7.525, 5.058], [6.842, 2.643, 6.834], [8.069, 3.348, 10.784], [7.329, 2.495, 15.715], [3.016, 0.429, 11.22], [8.301, 4.48, 11.916], [4.92, 2.043, 10.546], [0.311, 6.175, 16.186], [5.812, 7.157, 10.148], [0.312, 5.704, 12.855], [1.027, 7.743, 9.856], [4.808, 7.646, 17.798], [10.361, 3.579, 23.962], [3.368, 9.305, 18.443], [10.407, 7.82, 20.024], [10.359, 10.269, 22.436], [5.11, 9.151, 22.149], [6.938, 5.312, 20.265], [5.041, 6.769, 19.882], [5.109, 6.429, 21.95], [5.11, 3.9, 22.14], [6.857, 3.58, 23.959], [6.843, 2.567, 20.052], [8.609, 9.154, 22.144], [5.113, 1.404, 19.816], [6.859, 5.018, 22.43], [10.362, 6.385, 23.902], [10.357, 1.136, 23.913], [8.664, 5.195, 18.339], [1.608, 9.15, 22.145], [10.325, 5.304, 20.288], [3.25, 5.287, 20.336], [1.608, 7.677, 23.533], [3.353, 0.016, 20.243], [3.304, 3.962, 18.7], [8.61, 3.904, 22.147], [2.642, 3.092, 15.11], [1.74, 2.692, 18.285], [1.545, 5.161, 18.443], [7.046, 9.443, 18.41], [5.117, 1.178, 21.952], [8.609, 6.432, 21.947], [3.356, 8.825, 23.964], [6.994, 0.028, 20.187], [6.727, 7.834, 19.783], [1.6, 10.391, 18.409], [6.847, 4.067, 18.571], [1.609, 2.43, 23.538], [8.598, 6.653, 19.772], [5.109, 7.678, 23.536], [5.033, 5.204, 18.664], [5.002, 6.479, 15.001], [10.362, 5.016, 22.43], [3.36, 6.383, 23.905], [1.614, 6.427, 21.947], [10.358, 8.827, 23.96], [3.359, 10.264, 22.435], [10.366, 9.272, 18.633], [6.859, 6.386, 23.904], [6.86, 8.828, 23.962], [8.61, 1.184, 21.952], [1.654, 1.372, 19.832], [1.611, 3.897, 22.143], [5.058, 2.712, 18.157], [3.361, 3.577, 23.96], [3.36, 5.015, 22.43], [8.608, 7.682, 23.532], [5.111, 2.432, 23.534], [3.362, 1.135, 23.905], [8.614, 1.473, 19.88], [1.605, 1.177, 21.955], [8.647, 8.108, 18.235], [1.545, 7.854, 17.969], [6.86, 10.27, 22.437], [10.39, 3.936, 18.482], [10.349, 0.021, 20.305], [3.377, 4.948, 16.705], [8.61, 2.431, 23.539], [3.417, 2.526, 20.169], [10.352, 2.547, 19.98], [6.864, 1.137, 23.912], [0.052, 3.631, 16.458], [9.289, 0.51, 11.208], [1.561, 6.58, 19.848], [5.024, 1.566, 15.768], [8.823, 0.149, 18.304], [4.902, 5.995, 16.773], [4.518, 1.723, 13.237], [6.468, 5.054, 16.745], [1.602, 4.321, 15.748], [8.278, 1.327, 16.528], [5.113, 10.333, 18.471], [8.488, 2.662, 18.1], [7.85, 8.226, 11.942], [9.661, 6.762, 13.407], [3.422, 10.001, 16.387], [3.037, 9.267, 14.857], [6.982, 10.495, 16.62], [9.769, 0.805, 15.507], [8.528, 4.89, 15.454], [0.764, 1.709, 11.711], [4.859, 4.548, 10.709], [3.287, 7.841, 19.914], [3.759, 4.19, 13.136]]}, "structure_after_r2SCAN": {"cell_angstrom": [10.5, 10.5, 29.0], "elements": "O O O O O O Si Si O Si Si O Si Si O O O Si O O O O O Si O Si O O O O O O Si O O Si Si Si O Si O O O O Si O O O Si O O Si Si Si O Si O O O Si O Si O O O Si O O O Si O O O Hf O Hf O O Hf O O O O O Hf Hf O O O O O O Hf O Hf O O O O Hf O O O O O O Hf Hf Hf Hf O O Hf O O O Hf Hf O O O Hf O O O Hf Hf Hf O Hf O O O Hf Hf O O Hf O O O O O Hf Sr O Ti O O Ti Ti O O O O O Ti O O Sr Sr O O Sr", "tags": "01001011010111000000111110000110010111011001010100001110001000111111111121122112221212221211211211112221111212112222212221212222212112111211211111111111111111111111", "positions_angstrom": [[6.141, 8.973, 7.332], [1.498, 6.351, 11.995], [9.391, 1.949, 9.092], [10.166, 5.298, 6.286], [3.239, 6.212, 9.947], [6.963, 2.756, 8.444], [8.334, 3.18, 9.197], [10.478, 9.71, 15.036], [1.742, 6.793, 5.514], [3.873, 9.572, 10.682], [8.683, 5.002, 6.892], [10.006, 4.514, 11.921], [8.597, 7.875, 13.439], [1.041, 7.221, 16.442], [5.403, 3.307, 6.486], [3.148, 7.397, 7.69], [1.824, 9.548, 8.015], [3.17, 6.574, 6.286], [3.683, 3.306, 8.464], [4.172, 9.455, 9.081], [5.212, 10.061, 11.483], [7.726, 4.23, 13.317], [7.348, 7.542, 14.486], [3.94, 3.234, 10.114], [3.121, 8.313, 11.358], [0.199, 6.823, 6.036], [8.494, 9.266, 6.608], [4.538, 7.1, 5.557], [6.724, 8.22, 5.036], [2.651, 3.242, 11.06], [1.466, 9.829, 14.381], [7.877, 6.436, 6.67], [0.592, 8.653, 8.602], [1.163, 4.756, 13.934], [10.077, 9.801, 9.085], [9.021, 0.395, 9.662], [2.192, 7.124, 10.764], [5.729, 7.371, 14.136], [7.638, 0.006, 8.846], [6.805, 6.988, 11.466], [2.338, 7.383, 15.462], [3.407, 5.007, 6.537], [8.854, 4.558, 8.465], [9.439, 9.135, 13.932], [5.357, 8.448, 5.975], [7.777, 5.771, 11.136], [4.016, 9.436, 6.317], [0.094, 8.601, 16.297], [8.147, 7.855, 5.826], [7.968, 3.675, 6.206], [6.979, 1.038, 6.499], [7.304, 10.127, 7.319], [4.519, 1.048, 11.764], [4.828, 5.883, 9.806], [4.781, 8.692, 14.233], [4.506, 4.257, 7.453], [0.11, 7.644, 7.438], [5.345, 5.358, 8.366], [5.701, 6.726, 12.644], [3.329, 9.028, 7.765], [9.567, 7.525, 5.058], [6.842, 2.643, 6.834], [8.047, 3.304, 10.767], [7.363, 2.17, 15.649], [3.009, 0.405, 11.203], [8.318, 4.428, 11.887], [4.923, 2.004, 10.513], [0.289, 5.878, 16.19], [5.794, 7.132, 10.197], [0.329, 5.59, 12.835], [1.026, 7.728, 9.853], [4.766, 7.295, 17.841], [10.307, 3.274, 23.994], [3.323, 8.981, 18.497], [10.366, 7.5, 20.056], [10.306, 9.964, 22.468], [5.056, 8.846, 22.181], [6.878, 4.997, 20.292], [5.0, 6.439, 19.905], [5.055, 6.124, 21.982], [5.056, 3.595, 22.172], [6.804, 3.275, 23.991], [6.782, 2.25, 20.079], [8.556, 8.85, 22.176], [5.056, 1.082, 19.847], [6.806, 4.713, 22.462], [10.308, 6.08, 23.934], [10.304, 0.831, 23.945], [8.6, 4.871, 18.354], [1.555, 8.845, 22.177], [10.268, 4.984, 20.308], [3.209, 4.967, 20.36], [1.555, 7.372, 23.565], [3.295, -0.29, 20.28], [3.253, 3.628, 18.725], [8.557, 3.6, 22.179], [2.565, 2.857, 15.052], [1.68, 2.366, 18.321], [1.501, 4.842, 18.473], [7.002, 9.125, 18.456], [5.063, 0.874, 21.984], [8.556, 6.127, 21.979], [3.303, 8.52, 23.996], [6.953, -0.291, 20.233], [6.683, 7.514, 19.824], [1.549, 10.058, 18.456], [6.787, 3.735, 18.602], [1.556, 2.126, 23.57], [8.548, 6.327, 19.797], [5.055, 7.374, 23.568], [4.984, 4.872, 18.681], [5.045, 6.224, 15.038], [10.308, 4.711, 22.462], [3.306, 6.078, 23.937], [1.56, 6.122, 21.979], [10.304, 8.522, 23.992], [3.306, 9.959, 22.467], [10.313, 8.949, 18.674], [6.805, 6.081, 23.936], [6.806, 8.523, 23.994], [8.557, 0.879, 21.984], [1.59, 1.051, 19.863], [1.558, 3.592, 22.175], [4.997, 2.37, 18.176], [3.307, 3.272, 23.992], [3.307, 4.71, 22.462], [8.555, 7.377, 23.564], [5.057, 2.127, 23.566], [3.308, 0.83, 23.937], [8.562, 1.151, 19.912], [1.552, 0.872, 21.987], [8.599, 7.775, 18.268], [1.516, 7.517, 18.008], [6.806, 9.965, 22.469], [10.35, 3.623, 18.502], [10.297, -0.291, 20.341], [3.329, 4.651, 16.709], [8.556, 2.126, 23.571], [3.365, 2.216, 20.198], [10.288, 2.234, 19.997], [6.81, 0.832, 23.944], [0.021, 3.349, 16.466], [9.251, 0.502, 11.21], [1.523, 6.262, 19.88], [5.045, 1.283, 15.696], [8.773, -0.19, 18.354], [4.863, 5.657, 16.794], [4.554, 1.695, 13.205], [6.385, 4.633, 16.741], [1.533, 4.069, 15.716], [8.251, 1.025, 16.564], [5.076, 9.974, 18.552], [8.417, 2.329, 18.118], [7.83, 8.137, 12.018], [9.675, 6.622, 13.414], [3.42, 9.702, 16.465], [3.049, 8.961, 14.941], [6.925, 10.23, 16.683], [9.826, 0.519, 15.671], [8.486, 4.612, 15.489], [0.703, 1.812, 11.512], [4.88, 4.518, 10.702], [3.247, 7.522, 19.96], [3.777, 4.093, 13.176]]}, "run_times": ["melt and quench of 2 cells with the learned potential PET-MAD, 64 runs (164 atoms): 2,207 to 5,026 s each on 4 vCPUs (AMD EPYC, Intel Xeon).", "r²SCAN relaxation, 128 runs (164 atoms): 118 to 1,129 s each on 16 vCPUs (AMD EPYC, Intel Xeon).", "HSE06 single point, 4 runs (164 atoms): 443 to 894 s each on 16 vCPUs (AMD EPYC, Intel Xeon)."]}